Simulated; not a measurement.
{"series": "On surfaces of ZrF₄, AlH(CH₃)₂ hands one H to a metal atom, and leaves with one of the surface's halogen atoms", "what_changes": "the face or the site", "about": "These values are gathered from the members' own records, and the series may have further members that aren't given here. A pair of members is compared in the methods that have both. The methods disagree on it if two put it in opposite orders, each by more than any stated margin, and it's otherwise too close to tell if one is within that margin. Signs are counted likewise. A percentage is null where the mean size is within the margin. Agreement between methods doesn't show that they're right.", "quantities": [{"quantity": "the barrier from the lowest earlier minimum on the surface to the saddle, in eV", "methods_and_checks": ["A model of a step in thermal atomic layer etching. Materials and reagents are varied systematically, so this pair needn't be a known or workable etch. A star marks what is bound to the surface. Each gas is the one written molecule, though some would condense or form dimers, as those of Al and Ga do strongly. Plane-wave PAW DFT on slabs in the DFT code, with no zero-point terms. A learned potential proposed the structures, r²SCAN+rVV10 converged them, and any other method is a single point on those. This sort missed our check against the temperatures at which chlorosilanes begin to exchange Cl for F on fluoride powders, which tests only an order. Over 14 cases, the path's highest point over the free reagent in r²SCAN+rVV10 put 16 of 22 like pairs (73%) in the measured order, where the mark was 75% and chance gives 50%. No other reagent or sort of surface was tested. Si(CH₃)₄, which doesn't react, lay above SiCl₄ on 5 of the 5 fluorides that have both values, where the mark was 5 of 6. No single step's measured barrier was found. RPBE has no dispersion term, so can put a state that dispersion binds, as it does a large adsorbed molecule, far too high. The methods' agreement is therefore also counted without it. A search with twice the effort and another seed led DFT to a highest saddle or a product over 0.1 eV lower in 8 of 28 repeated cases (by up to 1.19 eV), and to another sort of outcome in 3. On bare oxides alone, it found a lower one in 4 of 7. "], "members": [{"member": "β-ZrF₄(-111)", "note": "F* + AlH(CH₃)₂ → H* + AlF(CH₃)₂. Al goes to a terminal F of the same Zr atom. The Al–F bond is already made at the path's start, and its forming may have a barrier. In r²SCAN+rVV10 this path's own products lie 1.5 eV above the saddle. Its own record lists a doubt.", "r²SCAN+rVV10": 0.6, "HSE06-D3(BJ)": 0.53, "rev-vdW-DF2": 0.57, "RPBE": 0.36, "ωB97M-V": 0.57}, {"member": "β-ZrF₄(100)", "note": "F* + AlH(CH₃)₂ → H* + AlF(CH₃)₂. Al goes to a terminal F of the same Zr atom. The Al–F bond is already made at the path's start, and its forming may have a barrier. In r²SCAN+rVV10 this path's own products lie 1.8 eV above the saddle. Its own record lists a doubt.", "r²SCAN+rVV10": 0.6, "HSE06-D3(BJ)": 0.65, "rev-vdW-DF2": 0.57, "RPBE": 0.56, "ωB97M-V": 0.5}], "agreement": {"margin": 0.03, "all methods but RPBE": {"on_each_member's_sign": {"agree": 2, "disagree": 0}, "on_each_pair's_order": {"agree": 0, "disagree": 1}}, "all methods": {"on_each_member's_sign": {"agree": 2, "disagree": 0}, "on_each_pair's_order": {"agree": 0, "disagree": 1}}, "HSE06-D3(BJ) against r²SCAN+rVV10": {"on_each_member's_sign": {"agree": 2, "disagree": 0}, "on_each_pair's_order": {"agree": 0, "disagree": 0, "too_close_to_tell": 1}, "mean_difference": -0.01, "mean_absolute_difference_as_percent_of_the_mean_size": 10.0, "mean_absolute_difference_in_changes_between_members_as_percent_of_their_mean_size": null}, "rev-vdW-DF2 against r²SCAN+rVV10": {"on_each_member's_sign": {"agree": 2, "disagree": 0}, "on_each_pair's_order": {"agree": 0, "disagree": 0, "too_close_to_tell": 1}, "mean_difference": -0.03, "mean_absolute_difference_as_percent_of_the_mean_size": 5.0, "mean_absolute_difference_in_changes_between_members_as_percent_of_their_mean_size": null}, "ωB97M-V against r²SCAN+rVV10": {"on_each_member's_sign": {"agree": 2, "disagree": 0}, "on_each_pair's_order": {"agree": 0, "disagree": 0, "too_close_to_tell": 1}, "mean_difference": -0.065, "mean_absolute_difference_as_percent_of_the_mean_size": 10.8, "mean_absolute_difference_in_changes_between_members_as_percent_of_their_mean_size": null}, "RPBE against r²SCAN+rVV10": {"on_each_member's_sign": {"agree": 2, "disagree": 0}, "on_each_pair's_order": {"agree": 0, "disagree": 0, "too_close_to_tell": 1}, "mean_difference": -0.14, "mean_absolute_difference_as_percent_of_the_mean_size": 23.3, "mean_absolute_difference_in_changes_between_members_as_percent_of_their_mean_size": null}}}, {"quantity": "the largest rise on the whole way from the reactants to the products, any desorption included, in eV", "methods_and_checks": ["A model of a step in thermal atomic layer etching. Materials and reagents are varied systematically, so this pair needn't be a known or workable etch. A star marks what is bound to the surface. Each gas is the one written molecule, though some would condense or form dimers, as those of Al and Ga do strongly. Plane-wave PAW DFT on slabs in the DFT code, with no zero-point terms. A learned potential proposed the structures, r²SCAN+rVV10 converged them, and any other method is a single point on those. This sort missed our check against the temperatures at which chlorosilanes begin to exchange Cl for F on fluoride powders, which tests only an order. Over 14 cases, the path's highest point over the free reagent in r²SCAN+rVV10 put 16 of 22 like pairs (73%) in the measured order, where the mark was 75% and chance gives 50%. No other reagent or sort of surface was tested. Si(CH₃)₄, which doesn't react, lay above SiCl₄ on 5 of the 5 fluorides that have both values, where the mark was 5 of 6. No single step's measured barrier was found. RPBE has no dispersion term, so can put a state that dispersion binds, as it does a large adsorbed molecule, far too high. The methods' agreement is therefore also counted without it. A search with twice the effort and another seed led DFT to a highest saddle or a product over 0.1 eV lower in 8 of 28 repeated cases (by up to 1.19 eV), and to another sort of outcome in 3. On bare oxides alone, it found a lower one in 4 of 7. "], "members": [{"member": "β-ZrF₄(-111)", "note": "F* + AlH(CH₃)₂ → H* + AlF(CH₃)₂. Al goes to a terminal F of the same Zr atom. The Al–F bond is already made at the path's start, and its forming may have a barrier. In r²SCAN+rVV10 this path's own products lie 1.5 eV above the saddle. It runs up to products 0.2 eV above their lowest form. Its own record lists a doubt.", "r²SCAN+rVV10": 2.15, "HSE06-D3(BJ)": 2.08, "rev-vdW-DF2": 1.86, "RPBE": 0.95, "ωB97M-V": 2.01}, {"member": "β-ZrF₄(100)", "note": "F* + AlH(CH₃)₂ → H* + AlF(CH₃)₂. Al goes to a terminal F of the same Zr atom. The Al–F bond is already made at the path's start, and its forming may have a barrier. In r²SCAN+rVV10 this path's own products lie 1.8 eV above the saddle. It runs up to products 0.2 eV above their lowest form. Its own record lists a doubt.", "r²SCAN+rVV10": 2.35, "HSE06-D3(BJ)": 2.26, "rev-vdW-DF2": 2.04, "RPBE": 1.18, "ωB97M-V": 2.21}], "agreement": {"margin": 0.03, "all methods but RPBE": {"on_each_member's_sign": {"agree": 2, "disagree": 0}, "on_each_pair's_order": {"agree": 1, "disagree": 0}}, "all methods": {"on_each_member's_sign": {"agree": 2, "disagree": 0}, "on_each_pair's_order": {"agree": 1, "disagree": 0}}, "HSE06-D3(BJ) against r²SCAN+rVV10": {"on_each_member's_sign": {"agree": 2, "disagree": 0}, "on_each_pair's_order": {"agree": 1, "disagree": 0}, "mean_difference": -0.08, "mean_absolute_difference_as_percent_of_the_mean_size": 3.6, "mean_absolute_difference_in_changes_between_members_as_percent_of_their_mean_size": 10.0}, "rev-vdW-DF2 against r²SCAN+rVV10": {"on_each_member's_sign": {"agree": 2, "disagree": 0}, "on_each_pair's_order": {"agree": 1, "disagree": 0}, "mean_difference": -0.3, "mean_absolute_difference_as_percent_of_the_mean_size": 13.3, "mean_absolute_difference_in_changes_between_members_as_percent_of_their_mean_size": 10.0}, "ωB97M-V against r²SCAN+rVV10": {"on_each_member's_sign": {"agree": 2, "disagree": 0}, "on_each_pair's_order": {"agree": 1, "disagree": 0}, "mean_difference": -0.14, "mean_absolute_difference_as_percent_of_the_mean_size": 6.2, "mean_absolute_difference_in_changes_between_members_as_percent_of_their_mean_size": 0.0}, "RPBE against r²SCAN+rVV10": {"on_each_member's_sign": {"agree": 2, "disagree": 0}, "on_each_pair's_order": {"agree": 1, "disagree": 0}, "mean_difference": -1.19, "mean_absolute_difference_as_percent_of_the_mean_size": 52.7, "mean_absolute_difference_in_changes_between_members_as_percent_of_their_mean_size": 15.0}}}, {"quantity": "the saddle's energy from the gas, in eV", "methods_and_checks": ["A model of a step in thermal atomic layer etching. Materials and reagents are varied systematically, so this pair needn't be a known or workable etch. A star marks what is bound to the surface. Each gas is the one written molecule, though some would condense or form dimers, as those of Al and Ga do strongly. Plane-wave PAW DFT on slabs in the DFT code, with no zero-point terms. A learned potential proposed the structures, r²SCAN+rVV10 converged them, and any other method is a single point on those. This sort missed our check against the temperatures at which chlorosilanes begin to exchange Cl for F on fluoride powders, which tests only an order. Over 14 cases, the path's highest point over the free reagent in r²SCAN+rVV10 put 16 of 22 like pairs (73%) in the measured order, where the mark was 75% and chance gives 50%. No other reagent or sort of surface was tested. Si(CH₃)₄, which doesn't react, lay above SiCl₄ on 5 of the 5 fluorides that have both values, where the mark was 5 of 6. No single step's measured barrier was found. RPBE has no dispersion term, so can put a state that dispersion binds, as it does a large adsorbed molecule, far too high. The methods' agreement is therefore also counted without it. A search with twice the effort and another seed led DFT to a highest saddle or a product over 0.1 eV lower in 8 of 28 repeated cases (by up to 1.19 eV), and to another sort of outcome in 3. On bare oxides alone, it found a lower one in 4 of 7. "], "members": [{"member": "β-ZrF₄(-111)", "note": "F* + AlH(CH₃)₂ → H* + AlF(CH₃)₂. Al goes to a terminal F of the same Zr atom. The Al–F bond is already made at the path's start, and its forming may have a barrier. In r²SCAN+rVV10 this path's own products lie 1.5 eV above the saddle. Its own record lists a doubt.", "r²SCAN+rVV10": -1.0, "HSE06-D3(BJ)": -1.03, "rev-vdW-DF2": -0.73, "RPBE": -0.02, "ωB97M-V": -0.95}, {"member": "β-ZrF₄(100)", "note": "F* + AlH(CH₃)₂ → H* + AlF(CH₃)₂. Al goes to a terminal F of the same Zr atom. The Al–F bond is already made at the path's start, and its forming may have a barrier. In r²SCAN+rVV10 this path's own products lie 1.8 eV above the saddle. Its own record lists a doubt.", "r²SCAN+rVV10": -1.24, "HSE06-D3(BJ)": -1.14, "rev-vdW-DF2": -0.93, "RPBE": -0.03, "ωB97M-V": -1.25}], "agreement": {"margin": 0.03, "all methods but RPBE": {"on_each_member's_sign": {"agree": 2, "disagree": 0}, "on_each_pair's_order": {"agree": 1, "disagree": 0}}, "all methods": {"on_each_member's_sign": {"agree": 0, "disagree": 0, "too_close_to_tell": 2}, "on_each_pair's_order": {"agree": 0, "disagree": 0, "too_close_to_tell": 1}}, "HSE06-D3(BJ) against r²SCAN+rVV10": {"on_each_member's_sign": {"agree": 2, "disagree": 0}, "on_each_pair's_order": {"agree": 1, "disagree": 0}, "mean_difference": 0.035, "mean_absolute_difference_as_percent_of_the_mean_size": 5.8, "mean_absolute_difference_in_changes_between_members_as_percent_of_their_mean_size": 54.2}, "rev-vdW-DF2 against r²SCAN+rVV10": {"on_each_member's_sign": {"agree": 2, "disagree": 0}, "on_each_pair's_order": {"agree": 1, "disagree": 0}, "mean_difference": 0.29, "mean_absolute_difference_as_percent_of_the_mean_size": 25.9, "mean_absolute_difference_in_changes_between_members_as_percent_of_their_mean_size": 16.7}, "ωB97M-V against r²SCAN+rVV10": {"on_each_member's_sign": {"agree": 2, "disagree": 0}, "on_each_pair's_order": {"agree": 1, "disagree": 0}, "mean_difference": 0.02, "mean_absolute_difference_as_percent_of_the_mean_size": 2.7, "mean_absolute_difference_in_changes_between_members_as_percent_of_their_mean_size": 25.0}, "RPBE against r²SCAN+rVV10": {"on_each_member's_sign": {"agree": 0, "disagree": 0, "too_close_to_tell": 2}, "on_each_pair's_order": {"agree": 0, "disagree": 0, "too_close_to_tell": 1}, "mean_difference": 1.09, "mean_absolute_difference_as_percent_of_the_mean_size": 97.8, "mean_absolute_difference_in_changes_between_members_as_percent_of_their_mean_size": 95.8}}}, {"quantity": "the adsorption energy, in eV", "methods_and_checks": ["A model of a step in thermal atomic layer etching. Materials and reagents are varied systematically, so this pair needn't be a known or workable etch. A star marks what is bound to the surface. Each gas is the one written molecule, though some would condense or form dimers, as those of Al and Ga do strongly. Plane-wave PAW DFT on slabs in the DFT code, with no zero-point terms. A learned potential proposed the structures, r²SCAN+rVV10 converged them, and any other method is a single point on those. This sort missed our check against the temperatures at which chlorosilanes begin to exchange Cl for F on fluoride powders, which tests only an order. Over 14 cases, the path's highest point over the free reagent in r²SCAN+rVV10 put 16 of 22 like pairs (73%) in the measured order, where the mark was 75% and chance gives 50%. No other reagent or sort of surface was tested. Si(CH₃)₄, which doesn't react, lay above SiCl₄ on 5 of the 5 fluorides that have both values, where the mark was 5 of 6. No single step's measured barrier was found. RPBE has no dispersion term, so can put a state that dispersion binds, as it does a large adsorbed molecule, far too high. The methods' agreement is therefore also counted without it. A search with twice the effort and another seed led DFT to a highest saddle or a product over 0.1 eV lower in 8 of 28 repeated cases (by up to 1.19 eV), and to another sort of outcome in 3. On bare oxides alone, it found a lower one in 4 of 7. "], "members": [{"member": "β-ZrF₄(-111)", "note": "F* + AlH(CH₃)₂ → H* + AlF(CH₃)₂. The gas is bound as an adduct, by its Al to the surface's F. Its own record lists a doubt.", "r²SCAN+rVV10": -1.6, "HSE06-D3(BJ)": -1.55, "rev-vdW-DF2": -1.3, "RPBE": -0.38, "ωB97M-V": -1.52}, {"member": "β-ZrF₄(100)", "note": "F* + AlH(CH₃)₂ → H* + AlF(CH₃)₂. The gas is bound as an adduct, by its Al to the surface's F. Its own record lists a doubt.", "r²SCAN+rVV10": -1.84, "HSE06-D3(BJ)": -1.79, "rev-vdW-DF2": -1.49, "RPBE": -0.59, "ωB97M-V": -1.75}], "agreement": {"margin": 0.03, "all methods but RPBE": {"on_each_member's_sign": {"agree": 2, "disagree": 0}, "on_each_pair's_order": {"agree": 1, "disagree": 0}}, "all methods": {"on_each_member's_sign": {"agree": 2, "disagree": 0}, "on_each_pair's_order": {"agree": 1, "disagree": 0}}, "HSE06-D3(BJ) against r²SCAN+rVV10": {"on_each_member's_sign": {"agree": 2, "disagree": 0}, "on_each_pair's_order": {"agree": 1, "disagree": 0}, "mean_difference": 0.05, "mean_absolute_difference_as_percent_of_the_mean_size": 2.9, "mean_absolute_difference_in_changes_between_members_as_percent_of_their_mean_size": 0.0}, "rev-vdW-DF2 against r²SCAN+rVV10": {"on_each_member's_sign": {"agree": 2, "disagree": 0}, "on_each_pair's_order": {"agree": 1, "disagree": 0}, "mean_difference": 0.325, "mean_absolute_difference_as_percent_of_the_mean_size": 18.9, "mean_absolute_difference_in_changes_between_members_as_percent_of_their_mean_size": 20.8}, "ωB97M-V against r²SCAN+rVV10": {"on_each_member's_sign": {"agree": 2, "disagree": 0}, "on_each_pair's_order": {"agree": 1, "disagree": 0}, "mean_difference": 0.085, "mean_absolute_difference_as_percent_of_the_mean_size": 4.9, "mean_absolute_difference_in_changes_between_members_as_percent_of_their_mean_size": 4.2}, "RPBE against r²SCAN+rVV10": {"on_each_member's_sign": {"agree": 2, "disagree": 0}, "on_each_pair's_order": {"agree": 1, "disagree": 0}, "mean_difference": 1.24, "mean_absolute_difference_as_percent_of_the_mean_size": 71.8, "mean_absolute_difference_in_changes_between_members_as_percent_of_their_mean_size": 12.5}}}, {"quantity": "the reaction energy, in eV", "methods_and_checks": ["A model of a step in thermal atomic layer etching. Materials and reagents are varied systematically, so this pair needn't be a known or workable etch. A star marks what is bound to the surface. Each gas is the one written molecule, though some would condense or form dimers, as those of Al and Ga do strongly. Plane-wave PAW DFT on slabs in the DFT code, with no zero-point terms. A learned potential proposed the structures, r²SCAN+rVV10 converged them, and any other method is a single point on those. This sort missed our check against the temperatures at which chlorosilanes begin to exchange Cl for F on fluoride powders, which tests only an order. Over 14 cases, the path's highest point over the free reagent in r²SCAN+rVV10 put 16 of 22 like pairs (73%) in the measured order, where the mark was 75% and chance gives 50%. No other reagent or sort of surface was tested. Si(CH₃)₄, which doesn't react, lay above SiCl₄ on 5 of the 5 fluorides that have both values, where the mark was 5 of 6. No single step's measured barrier was found. RPBE has no dispersion term, so can put a state that dispersion binds, as it does a large adsorbed molecule, far too high. The methods' agreement is therefore also counted without it. A search with twice the effort and another seed led DFT to a highest saddle or a product over 0.1 eV lower in 8 of 28 repeated cases (by up to 1.19 eV), and to another sort of outcome in 3. On bare oxides alone, it found a lower one in 4 of 7. "], "members": [{"member": "β-ZrF₄(-111)", "note": "F* + AlH(CH₃)₂ → H* + AlF(CH₃)₂. The surface after is in the lowest form that was found with the ligand on that atom, and not the path's own. In that form the metal atom has moved by 3.0 Å, and the value includes that. In that form, 1 H lies under the surface, and no way there was calculated. So that state's energy isn't that of binding on top. Its own record lists a doubt.", "r²SCAN+rVV10": 0.36, "rev-vdW-DF2": 0.3, "HSE06-D3(BJ)": 0.3, "ωB97M-V": 0.48}, {"member": "β-ZrF₄(100)", "note": "F* + AlH(CH₃)₂ → H* + AlF(CH₃)₂. The surface after is in the lowest form that was found with the ligand on that atom, and not the path's own. In that form, 1 H lies under the surface, and no way there was calculated. So that state's energy isn't that of binding on top. Its own record lists a doubt.", "r²SCAN+rVV10": 0.35, "rev-vdW-DF2": 0.24, "RPBE": 0.08, "HSE06-D3(BJ)": 0.26, "ωB97M-V": 0.36}]}]}